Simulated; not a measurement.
{"formula": "KBaNpO4", "space_group": "I4mm", "property": "magnetic ordering temperature, exchange couplings and magnons", "method": {"name": "r²SCAN+U (U = 1 eV on Np) fit to collinear orders' energies, with a classical Monte Carlo", "program": "The DFT code and UppASD 6.0.2", "known_error": "Our tests had too few crystals with such spins to give its error."}, "notes": ["These values belong to the calculated collinear order, which may well not be the real one, and another order would have others.", "The couplings are from the energies of collinear orders, with the relaxed crystal held. 14 runs were made, in cells of up to 28 atoms. The k-meshes have 24 to 36 points. The order's distortion, which is averaged out of the structure, is left out of these runs too. It lowers the calculated order, so the model can understate that order's stability and its ordering temperature.", "The Curie–Weiss temperature is much rougher than an ordering temperature, and can have the wrong sign where couplings compete.", "With the same couplings, quantum spins S would have mean-field and Curie–Weiss temperatures (S + 1)/S times as large as these classical ones.", "With a U the couplings and magnons may still be too strong. Classical spins order too low, which can hide that in the temperature.", "The remaining notes are on the crystal's structure and ground state.", "The ground state's moments on neptunium are the spins alone, without the orbital moments that spin–orbit coupling brings. The real moments on neptunium, and their order, may be quite different, or they may vanish.", "With spin–orbit coupling a gap in r²SCAN+U is usually too narrow, so it needn't be nearer the real one than the gap without.", "r²SCAN+U can choose the wrong magnetic order, or give one to a crystal that really has none."], "caution": "Some of these results are doubtful; see the notes after them.", "values": {"neel_temperature_K": null}, "structure": {"cell": {"a": 4.419, "c": 13.093}, "sites": [["K", "2a", 0, 0, 0], ["Ba", "2a", 0, 0, 0.2909], ["Np", "2a", 0, 0, 0.6425], ["O", "2a", 0, 0, 0.4895], ["O", "2a", 0, 0, 0.7974], ["O", "4b", 0, 0.5, 0.1537]], "relaxed_in": "r²SCAN+U (U = 1 eV on Np)", "starting_structure": "a calculated one from the Alexandria database"}, "ground_state": {"method": "r²SCAN+U", "program": "dft", "energy_above_hull_meV_per_atom": 0, "magnetic_order": "antiferromagnetic"}, "notes_on_the_results": {"notes": ["Because of the f moments of Np, none of the figures below is given as a value.", "They are fitted to E = −Σ J e·e over pairs of unit vectors, so a positive J favours parallel spins. There are 4 couplings, out to 8.8 Å, which take in those of longer bonds. Of the couplings, 1 is too small to tell from none, and taken as none. The fit misses the energies by 0.02 meV per spin, where those energies span 17 meV per spin. The spins are Np 2.0 μB, by the orders' net moments. Spin–orbit coupling is left out, and the functional describes the f moments of Np badly, so what follows may be far from the truth. One of the orders lies 15 meV per spin below the calculated order.", "The chief couplings in meV, each with the first atom's number of such neighbours and how their spins lie: Np–Np −0.43 (4 at 4.42 Å, opposed), −0.01 (4 at 6.25 Å, parallel), −4.02 (4 at 8.84 Å, parallel).", "All of one atom's couplings add up to: Np −14.4 meV. In such a sum each counts as positive where it favours this order. In the model, parallel spins lie 1.7 meV per spin above this order, with the structure held.", "Cooled in UppASD, the model ends in a spiral or canted state, 15 meV per spin below this order. In that state the Np–Np pairs at 4.42 Å that are opposed in this order have a mean cosine of 0.00, and the Np–Np pairs at 8.84 Å that are parallel in this order have a mean cosine of −1.00.", "In a classical Monte Carlo (UppASD) the cooled state orders at 11 K, against 62 K in mean field. That state isn't the collinear order that was calculated. In two directions or three the order has next to no stiffness against a slow twist, since its couplings are weak there, or cancel. The Monte Carlo's figure then rests on what little holds the order together, and on the shape of the sample that was simulated, so it isn't given as a value. Whether and where the real crystal orders would also depend on quantum fluctuations and on the anisotropy, which is left out. The Curie–Weiss temperature is −69 K for these classical spins.", "The remaining notes are on the crystal's structure and ground state.", "An order of the f orbitals strains the crystal by up to 0.3% and shifts atoms by up to 0.05 Å, which is averaged out in the structure that is given."]}, "run_times": {"this_property": ["r²SCAN+U single point, 10 runs (spin-polarised): from 62 s (14 atoms, 36 k-points) to 18 min (28 atoms, 24 k-points) on 4 vCPUs (Intel Xeon), summing to 55 min.", "r²SCAN+U single point, 4 runs (28 atoms, 24 k-points, spin-polarised): 1.9 to 11 min each on 16 vCPUs (Intel Xeon), summing to 22 min.", "UppASD, classical Heisenberg Monte Carlo temperature scan with the model's ground state (2 spins and 12 couplings per cell, supercells of some thousands of spins): 31 s on 16 vCPUs (AMD EPYC).", "Together these used 9.8 vCPU-hours."]}}